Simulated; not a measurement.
{"material": "amorphous SiO₂/largely crystalline HfO₂ with an oxide layer of 75% Zr and 25% Sc", "family": "dipole layers between amorphous silica and largely crystalline hafnia", "design": {"dopant": "Zr", "codopant": "Sc", "share": 25}, "added_cations_1e14_per_cm2": {"Sc": 1.81, "Zr": 5.44}, "method": "Learned potentials made this structure. NEP89 quenched the two films, and PET-MAD relaxed them, and then, with every mass set to 25 u, melted the middle of the stack at 5000 K, held it at 3200 K for 4.5 ps, cooled it to 1400 K in 9 ps and then to 100 K, and relaxed it. r²SCAN at 500 eV (PAW, Γ point, dipole correction) then relaxed it for up to 12 steps, towards 0.12 eV/Å. Atoms tagged 0 stayed where the potentials put them, and those tagged 2 moved as one body. The undoped stacks' and crystalline oxides' values were calculated beforehand in the DFT code, with the same PAW files. A threshold shift is the vacuum step of a blank, which is the same stack with a layer of HfO₂, less this stack's.", "check_against_measurements": "This method missed its check: for six elements, differences between mean shifts were 0.32 V off, where 0.25 was allowed and predicting no change gives 0.44. That supports a large change's direction, and not its size. The other quantities are unchecked. Measured with Sc alone, in other stacks: −0.05 V for a whole film of its oxide, with fixed charge taken out (Adachi et al., ECS Transactions 11(4), 157, 2007). No measured shift was compared for Zr.", "limits": "There is no silicon channel, gate metal or fixed charge, and the layer was put at the interface by hand. The potentials have no explicit long-range electrostatics. PET-MAD's energies favour large dipoles more than r²SCAN's do, so it probably exaggerates differences between layers. The slab's free faces can set its gap. The melt's height is fixed by an assumed volume for each oxide, which the added thickness mostly repeats.", "note": "This is one small glass. Its step scatters from glass to glass by 0.6 to 1.2 V, depending on the layer, so only the mean of many is a prediction. A state's shares are as the DFT code divides it among the atoms, and another division would give other shares.", "zero_of_the_shifts": "The blank only adds HfO₂ to HfO₂, which should shift nothing, yet its vacuum step lies 0.26 ± 0.05 V from that of the stack with no layer, for an unknown cause. So the zero of these shifts is unsure by about that much, and those from the blank were mostly more negative than the measured ones. This layer's mean shift is negative from the blank and positive from the stack with no layer, so the calculation doesn't show which way it moves a threshold.", "threshold_shift_of_all_cells_V": {"mean": -0.095, "standard_error": 0.066, "cells": 127, "mean_from_the_stack_with_no_layer": 0.167}, "r2SCAN": {"vacuum_step_hafnia_less_silica_eV": -1.355, "slab_gap_eV": 4.192, "highest_filled_state_shares": {"Si": 0.0, "O": 0.95, "Hf": 0.04, "Zr": 0.0, "Sc": 0.0}, "lowest_empty_state_shares": {"Si": 0.01, "O": 0.43, "Hf": 0.45, "Zr": 0.09, "Sc": 0.02}, "threshold_shift_V": -0.153, "largest_force_left_eV_per_angstrom": 0.099, "dopants": {"Sc": {"effective_coordination_number": 4.56, "oxygen_bond_angstrom": 2.054, "share_of_its_oxygens_on_Si": 0.33, "share_of_its_oxygens_on_Hf": 0.56}, "Zr": {"effective_coordination_number": 4.92, "oxygen_bond_angstrom": 2.049, "share_of_its_oxygens_on_Si": 0.31, "share_of_its_oxygens_on_Hf": 0.62}}, "Si_O_Si_bridges": 42, "oxygens_on_one_Si": 12, "O_O_bonds": 0}, "structure_from_the_learned_potentials": {"cell_angstrom": [10.5, 10.5, 29.0], "elements": "Si O O O O O O Si O Si O O Si O Si Si O O O O O O O Si O Si Si Si O Si O O Si O Si O O O Si Si O O O O O O Si Si O O O O O O Si Si O O O O O Si Si O O O O Si O Si O Si O Hf Hf O Hf Hf Hf O O Hf Hf O O Hf Hf O Hf O O O O O O O Hf O Hf Hf O O O Hf O O O O O O Hf O O Hf O O O Hf O O O Hf O O O Hf O Hf O O O O O O O Hf Hf O Hf Hf O O O O O Zr Zr O O Zr Zr O O O O O Zr O O O Sc Sc O O O Zr O", "tags": "00010101010100010110011010101001110000010110100111100011001011001011111012222121222122121121212221111221221122111111122222211221112121211221211111111111111111111111111", "positions_angstrom": [[4.192, 7.309, 6.287], [10.113, 2.678, 6.963], [5.676, 0.878, 5.165], [4.003, 4.795, 12.208], [7.445, 2.252, 6.67], [1.546, 9.161, 17.28], [2.158, 2.069, 6.441], [4.812, 8.793, 11.778], [2.629, 6.923, 6.059], [1.545, 7.54, 17.337], [1.363, 6.406, 8.387], [2.396, 6.486, 10.811], [7.486, 5.762, 8.621], [6.693, 7.176, 8.508], [5.198, 10.013, 5.984], [8.581, 0.292, 9.753], [8.448, 8.192, 6.42], [7.538, 5.163, 10.091], [8.73, 4.536, 12.28], [10.499, 6.681, 6.02], [5.989, 3.708, 5.297], [1.852, 1.76, 11.063], [10.424, 6.518, 13.268], [3.377, 1.341, 7.237], [5.088, 8.597, 10.181], [1.363, 6.176, 6.759], [10.39, 9.32, 11.365], [5.959, 2.256, 6.047], [3.726, 9.901, 12.122], [1.162, 3.162, 7.123], [6.44, 9.789, 7.005], [6.249, 3.518, 11.839], [1.029, 6.674, 9.98], [10.037, 0.091, 10.412], [8.837, 1.728, 7.267], [5.156, 6.067, 5.927], [8.263, 9.516, 8.823], [6.666, 4.734, 7.667], [5.213, 7.354, 9.125], [10.226, 5.221, 12.243], [4.788, 8.552, 5.38], [3.915, 3.091, 10.208], [4.796, 6.058, 10.014], [4.737, 2.256, 7.147], [7.422, 0.33, 10.882], [1.644, 3.34, 8.678], [6.424, 5.077, 6.073], [7.552, 9.953, 12.249], [7.817, 0.482, 13.45], [2.459, 3.549, 15.129], [4.304, 7.341, 12.382], [8.926, 6.031, 7.938], [8.643, 1.626, 8.875], [3.774, 10.405, 6.653], [4.567, 3.338, 11.7], [7.262, 4.868, 11.656], [4.245, 7.67, 7.884], [7.83, 5.786, 5.572], [6.23, 9.078, 12.526], [1.404, 4.589, 6.436], [0.979, 6.916, 15.925], [10.208, 6.67, 14.897], [8.938, 6.659, 6.427], [8.978, 0.225, 6.655], [9.696, 5.132, 15.315], [2.813, 1.052, 8.734], [10.485, 5.645, 10.688], [2.514, 2.344, 9.712], [1.153, 1.388, 14.203], [3.854, 6.147, 11.351], [4.451, 10.304, 18.004], [8.029, 9.513, 7.213], [4.504, 5.691, 15.709], [9.641, 1.41, 23.409], [4.393, 9.243, 22.308], [0.894, 7.804, 23.832], [6.142, 1.408, 23.409], [8.509, 1.05, 17.189], [9.641, 6.659, 23.408], [4.333, 9.211, 20.252], [2.643, 8.127, 22.015], [7.891, 9.246, 22.311], [2.642, 6.656, 23.405], [4.509, 1.374, 20.045], [0.888, 5.364, 23.774], [0.892, 3.993, 22.306], [9.74, 5.844, 19.397], [7.887, 5.366, 23.781], [5.06, 7.093, 17.206], [3.025, 6.914, 17.59], [7.893, 2.558, 23.835], [7.216, 10.24, 16.373], [6.142, 2.879, 22.02], [1.936, 1.301, 18.313], [7.893, 7.808, 23.835], [4.391, 7.805, 23.834], [7.89, 3.996, 22.309], [4.897, 2.781, 17.461], [9.717, 10.241, 19.764], [3.007, 0.118, 19.618], [7.892, 9.499, 20.272], [2.642, 2.876, 22.014], [4.39, 2.555, 23.833], [7.963, 4.955, 16.611], [7.887, 0.117, 23.784], [9.63, 0.157, 21.824], [9.529, 4.266, 18.174], [8.114, 6.699, 20.099], [0.894, 2.555, 23.833], [2.637, 0.152, 21.823], [2.868, 5.557, 19.545], [7.274, 3.97, 20.037], [6.844, 4.482, 14.788], [0.654, 3.036, 18.491], [9.749, 1.54, 18.923], [4.372, 4.191, 20.126], [8.885, 6.605, 17.612], [0.892, 9.243, 22.307], [9.64, 8.131, 22.02], [6.137, 0.156, 21.823], [0.888, 0.114, 23.776], [4.392, 3.994, 22.306], [2.638, 5.402, 21.822], [9.171, 9.561, 18.006], [4.578, 6.624, 19.382], [6.142, 6.656, 23.408], [6.136, 5.405, 21.822], [6.418, 5.828, 19.83], [1.059, 9.639, 20.162], [0.436, 2.477, 16.598], [4.392, 0.114, 23.779], [9.965, 0.181, 15.864], [6.143, 8.13, 22.02], [2.423, 4.26, 18.035], [9.629, 5.406, 21.822], [5.702, 2.744, 19.246], [6.058, 9.956, 19.47], [9.641, 2.881, 22.02], [2.642, 1.407, 23.406], [1.443, 0.53, 16.404], [4.391, 5.363, 23.778], [6.926, 6.783, 15.917], [6.983, 1.159, 18.732], [0.893, 4.39, 20.105], [0.466, 8.157, 10.397], [8.101, 8.336, 16.76], [2.534, 0.877, 12.713], [4.951, 8.481, 15.754], [9.269, 2.347, 14.157], [3.727, 4.021, 16.45], [0.495, 3.364, 14.651], [0.921, 6.859, 18.772], [7.898, 2.804, 16.412], [0.795, 9.915, 12.57], [6.296, 5.261, 17.857], [5.714, 1.548, 14.988], [7.216, 2.539, 14.362], [4.074, 2.192, 12.694], [8.926, 9.033, 12.124], [0.736, 4.122, 12.822], [9.844, 0.398, 13.909], [5.872, 6.24, 14.267], [3.122, 0.326, 15.394], [6.643, 6.084, 12.466], [6.42, 8.3, 18.234], [4.99, 10.452, 16.073], [9.236, 7.935, 15.12]]}, "structure_after_r2SCAN": {"cell_angstrom": [10.5, 10.5, 29.0], "elements": "Si O O O O O O Si O Si O O Si O Si Si O O O O O O O Si O Si Si Si O Si O O Si O Si O O O Si Si O O O O O O Si Si O O O O O O Si Si O O O O O Si Si O O O O Si O Si O Si O Hf Hf O Hf Hf Hf O O Hf Hf O O Hf Hf O Hf O O O O O O O Hf O Hf Hf O O O Hf O O O O O O Hf O O Hf O O O Hf O O O Hf O O O Hf O Hf O O O O O O O Hf Hf O Hf Hf O O O O O Zr Zr O O Zr Zr O O O O O Zr O O O Sc Sc O O O Zr O", "tags": "00010101010100010110011010101001110000010110100111100011001011001011111012222121222122121121212221111221221122111111122222211221112121211221211111111111111111111111111", "positions_angstrom": [[4.192, 7.309, 6.287], [10.113, 2.678, 6.963], [5.676, 0.878, 5.165], [4.058, 4.742, 12.178], [7.445, 2.252, 6.67], [1.552, 9.076, 17.038], [2.158, 2.069, 6.441], [4.839, 8.721, 11.766], [2.629, 6.923, 6.059], [1.541, 7.451, 17.114], [1.363, 6.406, 8.387], [2.357, 6.393, 10.833], [7.486, 5.762, 8.621], [6.693, 7.176, 8.508], [5.198, 10.013, 5.984], [8.593, 0.29, 9.745], [8.448, 8.192, 6.42], [7.554, 5.109, 10.051], [8.75, 4.485, 12.212], [10.499, 6.681, 6.02], [5.989, 3.708, 5.297], [1.898, 1.749, 11.076], [10.466, 6.474, 13.081], [3.377, 1.341, 7.237], [5.09, 8.59, 10.169], [1.363, 6.176, 6.759], [10.448, 9.287, 11.292], [5.959, 2.256, 6.047], [3.797, 9.847, 12.133], [1.162, 3.162, 7.123], [6.44, 9.789, 7.005], [6.29, 3.459, 11.77], [1.026, 6.635, 9.952], [10.058, 0.08, 10.384], [8.837, 1.728, 7.267], [5.156, 6.067, 5.927], [8.263, 9.516, 8.823], [6.666, 4.734, 7.667], [5.213, 7.354, 9.125], [10.237, 5.161, 12.1], [4.788, 8.552, 5.38], [3.933, 3.09, 10.154], [4.77, 6.044, 9.977], [4.737, 2.256, 7.147], [7.434, 0.297, 10.879], [1.644, 3.34, 8.678], [6.424, 5.077, 6.073], [7.565, 9.862, 12.205], [7.781, 0.351, 13.438], [2.478, 3.34, 14.848], [4.301, 7.274, 12.35], [8.926, 6.031, 7.938], [8.643, 1.626, 8.875], [3.774, 10.405, 6.653], [4.61, 3.29, 11.633], [7.287, 4.817, 11.606], [4.245, 7.67, 7.884], [7.83, 5.786, 5.572], [6.281, 8.94, 12.483], [1.404, 4.589, 6.436], [1.002, 6.826, 15.698], [10.22, 6.587, 14.699], [8.938, 6.659, 6.427], [8.978, 0.225, 6.655], [9.704, 5.042, 15.082], [2.813, 1.052, 8.734], [10.437, 5.602, 10.551], [2.514, 2.338, 9.713], [1.106, 1.287, 14.066], [3.84, 6.083, 11.316], [4.434, 10.068, 17.677], [8.029, 9.513, 7.213], [4.461, 5.526, 15.534], [9.653, 1.19, 23.114], [4.405, 9.024, 22.013], [0.906, 7.585, 23.537], [6.154, 1.188, 23.114], [8.473, 0.891, 16.962], [9.653, 6.44, 23.113], [4.338, 8.993, 19.953], [2.655, 7.907, 21.72], [7.903, 9.026, 22.016], [2.654, 6.436, 23.11], [4.553, 1.107, 19.736], [0.901, 5.144, 23.48], [0.904, 3.773, 22.011], [9.754, 5.672, 19.13], [7.899, 5.146, 23.486], [5.036, 6.929, 16.992], [3.027, 6.878, 17.391], [7.905, 2.339, 23.54], [7.174, 10.063, 16.168], [6.154, 2.659, 21.725], [1.97, 1.168, 18.041], [7.905, 7.588, 23.541], [4.403, 7.585, 23.539], [7.902, 3.776, 22.014], [4.919, 2.57, 17.24], [9.734, 10.061, 19.475], [3.006, -0.122, 19.293], [7.899, 9.33, 19.987], [2.654, 2.656, 21.719], [4.402, 2.336, 23.539], [7.955, 4.801, 16.362], [7.899, -0.103, 23.489], [9.642, -0.063, 21.529], [9.541, 4.096, 17.913], [8.136, 6.527, 19.853], [0.906, 2.335, 23.538], [2.649, -0.068, 21.528], [2.886, 5.356, 19.279], [7.307, 3.787, 19.773], [6.786, 4.356, 14.587], [0.676, 2.878, 18.228], [9.78, 1.359, 18.638], [4.359, 3.96, 19.85], [8.88, 6.434, 17.371], [0.904, 9.023, 22.012], [9.653, 7.911, 21.725], [6.149, -0.064, 21.529], [0.901, -0.106, 23.481], [4.404, 3.774, 22.012], [2.65, 5.182, 21.527], [9.168, 9.389, 17.736], [4.59, 6.4, 19.138], [6.154, 6.437, 23.113], [6.148, 5.185, 21.527], [6.456, 5.651, 19.562], [1.072, 9.447, 19.864], [0.466, 2.39, 16.346], [4.404, -0.106, 23.484], [9.956, 0.102, 15.663], [6.155, 7.91, 21.725], [2.473, 4.122, 17.722], [9.642, 5.186, 21.528], [5.711, 2.554, 19.01], [6.063, 9.794, 19.221], [9.654, 2.661, 21.725], [2.654, 1.187, 23.112], [1.445, 0.441, 16.129], [4.404, 5.143, 23.483], [6.921, 6.621, 15.698], [7.004, 0.991, 18.499], [0.928, 4.228, 19.818], [0.485, 8.129, 10.315], [8.066, 8.164, 16.542], [2.624, 0.827, 12.726], [4.987, 8.263, 15.437], [9.268, 2.272, 13.863], [3.782, 3.775, 16.154], [0.469, 3.275, 14.427], [0.89, 6.74, 18.505], [7.924, 2.643, 16.148], [0.878, 9.828, 12.484], [6.306, 5.076, 17.607], [5.681, 1.444, 14.822], [7.186, 2.43, 14.147], [4.171, 2.124, 12.617], [8.985, 9.019, 12.078], [0.783, 4.078, 12.631], [9.842, 0.307, 13.706], [5.783, 6.196, 14.1], [3.124, 0.192, 15.048], [6.66, 6.06, 12.352], [6.416, 8.1, 18.011], [5.002, 10.249, 15.774], [9.232, 7.834, 14.922]]}, "run_times": ["melt and quench of 2 cells with the learned potential PET-MAD, 64 runs (167 atoms): 2,352 to 5,204 s each on 4 vCPUs (AMD EPYC, Intel Xeon).", "r²SCAN relaxation, 128 runs (167 atoms): 99 to 1,208 s each on 16 vCPUs (AMD EPYC, Intel Xeon).", "HSE06 single point, 4 runs (167 atoms): 460 to 646 s each on 16 vCPUs (AMD EPYC)."]}